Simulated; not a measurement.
{"formula": "Ba5SrO6", "space_group": "C2/m", "property": "barrier to an ion's migration", "of": {"ion": "Ba", "charge": 2, "mechanism": "interstitial", "path": "the easiest"}, "method": {"name": "r²SCAN in a supercell, on paths from nudged elastic bands in the learned potential PET-MAD", "program": "The DFT code, with UPET 0.3.1 and ASE 3.30 for the paths", "known_error": "For insulators' own interstitials we have compared only four barriers with measurements, and plain r²SCAN was 0.2 to 0.4 eV too low for F in three fluorites, and 0.06 for Ag in AgBr."}, "notes": ["The barrier is the least energy, above the lowest form of one isolated interstitial, at which the hops that were found join into an endless path. The energy to make the interstitial, its binding to other defects, and zero-point motion are left out.", "The supercell has 60 atoms and repeats every 11.0 Å, with the crystal's lattice held. The interstitial is made by adding Ba²⁺, against a uniform background charge, so no polaron goes with it.", "The potential's own figures, the hops' lengths and the size corrections come from structures that the learned potential PET-MAD relaxed and DFT didn't. The potential was trained on r²SCAN, and has no notion of charge.", "Each energy has its own size correction, for the strain between the defect and its periodic copies, which the potential finds in a cell of 300 atoms. By a sum over point charges, the charge's interaction with its copies makes the barrier too high by about 0.4 eV divided by the static permittivity, which wasn't calculated.", "The search follows a limited number of forms and hops, and can miss a lower path.", "Fixed settings of the search for hops, unless a run says otherwise: BFGS relaxes the defect's forms to 0.015 eV/Å or for 150 steps, whichever comes first. Each hop is first relaxed halfway along, in up to 5 of the roomiest ways past the atoms in between. Only hops that may bear on a barrier, and a few more, get a band, by one of those ways. Another way gets one only if its middle lies below that band's top, so a lower way can be missed. A band starts with 5 to 9 images between its ends, and has springs of 1 eV/Å² and the improved tangent. FIRE moves it to 0.3 eV/Å or for 25 steps, and then, with its top image climbing and looser limits for the others, to 0.04 eV/Å or for 80 steps. A band that passes a resting place is split there. A top image that hasn't settled is then moved on its own, by BFGS. A hop is given up if its ends relax to other places, if over 0.12 eV/Å is left on its top image, or if an atom jumps over 2.2 Å between images. In a larger cell BFGS relaxes each form and saddle to 0.01 eV/Å or for 110 steps, with a saddle kept from moving along its unstable mode, or along its band if none is found. It counts as lost there if its fastest atom's distance to one of its 4 nearest neighbours changes by over 0.3 Å. Any band still running 120 minutes into the search is stopped, and so is any relaxation at 180 minutes.", "Fixed settings of the denser bands in PET-MAD: up to 12 hops that still have no saddle, and may decide the easiest path or the barrier that was asked for, get such bands from two starts, and keep the lower. Those have 7 to 35 images between their ends, whatever number the run has set, and springs of 5 eV/Å². FIRE moves them whole for up to 250 steps, and only then do their top images climb, by BFGS. They are given up 220 minutes into the search, and in this potential the search's other two limits on time are 180 minutes longer than usual.", "Fixed settings of DFT's correction of a hop: it takes up to 10 quasi-Newton steps, which start from the potential's force constants and move no atom over 0.2 Å. They end once the next is predicted to change the energy by under 0.02 eV, or 0.06 after the last that is allowed, and that change is added. A saddle whose first forces reach 0.15 eV/Å (rms) is also tested by a step off it, if any step is left.", "The remaining notes are on the crystal's structure and ground state.", "The gap in r²SCAN is typically 20 to 30% too narrow, by our tests."], "structure": {"cell": {"a": 6.717, "b": 11.636, "c": 6.706, "beta": 109.49}, "sites": [["Ba", "2a", 0, 0, 0], ["Ba", "4g", 0, 0.3355, 0], ["Ba", "4h", 0, 0.1672, 0.5], ["Sr", "2d", 0, 0.5, 0.5], ["O", "4i", 0.2611, 0, 0.7452], ["O", "8j", 0.2415, 0.3398, 0.7439]], "relaxed_in": "r²SCAN", "starting_structure": "a calculated one from the Alexandria database"}, "values": {"barrier_eV": 0.6, "path_crosses_the_crystal": "along [101]", "hops_calculated_in_DFT": [{"between": "form B and form B", "atoms_move_by_Å": [2.29, 2.29], "saddle_above_the_lowest_form_eV": 0.57}, {"between": "form B and form B", "atoms_move_by_Å": [2.32, 2.32], "saddle_above_the_lowest_form_eV": 0.6}], "energy_above_the_lowest_form_eV": {"the form that turned up along a path": 0.0, "form B": 0.52}, "neighbours_of_the_ion_that_moves_farthest": {"at_the_limiting_saddle": "4 O at 2.41 to 2.69 Å and 1 Sr at 3.11 Å", "nearest_other_atom_there": "Ba at 3.16 Å", "nearest_O_there_had_they_not_moved": "2.18 to 3.12 Å"}, "size_correction_in_the_barrier_eV": -0.03, "by_the_learned_potential_alone": {"barrier_eV": 0.66, "energies_along_the_limiting_hop_without_size_correction_eV": [0.52, 0.59, 0.67, 0.69, 0.67, 0.59, 0.52], "limiting_hop_bows_by_Å": 0.0}}, "ground_state": {"method": "r²SCAN", "program": "dft", "energy_above_hull_meV_per_atom": 13, "magnetic_order": "none"}, "notes_on_the_results": {"notes": ["As the potential relaxes it, without DFT, the interstitial can rest in several forms. The lowest turned up only along one of the paths, and is at (0.40, 0.00, 0.47), with 3 O at 2.51 Å and 1 Sr at 2.99 Å (1 atom of Sr has moved 2.3 Å). Form A, which is 0.48 eV higher, is at (0.13, 0.00, 0.37), with 4 O at 2.42 to 2.46 Å, 1 Sr at 2.97 Å and 3 Ba at 3.04 Å. Form B, which is 0.51 eV higher, is at (0.14, 0.33, 0.37), with 4 O at 2.44 Å, 1 Sr at 2.96 Å and 3 Ba at 3.04 Å. Form C, which is 0.69 eV higher, is at (0.13, 0.50, 0.86), with 4 O at 2.41 to 2.47 Å, 1 Sr at 2.96 Å and 3 Ba at 3.04 Å. Form D, which is 0.80 eV higher, is at (0.14, 0.16, 0.86), with 4 O at 2.43 to 2.49 Å and 4 Ba at 3.02 to 3.05 Å.", "For the interstitial, DFT's energy is that of a structure which the potential relaxed and DFT didn't, since DFT's forces on it were already small.", "On the potential's interstitial and saddle, r²SCAN found forces of 0.07 eV/Å (rms). Relaxing the saddle in r²SCAN moved atoms by up to 0.05 Å. That took 1 step for the saddle.", "Of 40 candidate hops, the potential has a finished band for 30. With no correction for the cell's size, it has the limiting hop's top at 0.69 eV. The lowest hops that this calculation left to the potential are one from form A to form A, in which 2 atoms move together, by 2.32 and 2.32 Å, with its top at 0.66 eV; one from form C to form C, in which 2 atoms move together, by 2.34 and 2.34 Å, at 0.81 eV; one from form D to form D, in which 2 atoms move together, by 2.26 and 2.26 Å, at 0.88 eV. Those with no finished band include one from form D to form D, of 2.85 Å, whose roughly relaxed middle lies at 1.71 eV.", "No barrier is given for all three directions, since one candidate hop's saddle wasn't reached or wasn't sought, and the learned potential's rough energy halfway along it, 1.71 eV in this supercell, leaves open that this hop gives a lower path, once 0.47 eV is allowed for that energy's error.", "In the supercell the potential has 0.69 eV for the saddle that limits its own easiest path, and on the same structures, with no atom moved, a second potential, PET-OMat, has 0.81 eV."]}, "run_times": {"this_property": ["The learned potential PET-MAD, relaxations and nudged elastic bands for an interstitial's hops, then single points of the smaller cell in PET-OMat (61 atoms, at least 30 paths, minima and saddles relaxed again with 301 atoms): 75 min on 16 vCPUs (AMD EPYC).", "The learned potential PET-MAD, finite-difference Hessian to precondition DFT's steps, 4 runs (61 atoms): 35 to 52 s each on 4 vCPUs, summing to 3.1 min.", "r²SCAN single point, 7 runs (61 atoms, 1 k-point, charged cell): 12 to 58 s each on 4 vCPUs, summing to 4.2 min.", "Together these used 20 vCPU-hours."]}}